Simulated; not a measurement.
{"formula": "GaV4S8", "space_group": "F-43m", "property": "relaxed structure and ground state", "method": {"name": "r²SCANh", "program": "dft", "in_general": "The crystal is relaxed with density functional theory in a plane-wave PAW code, using r²SCANh, a hybrid of r²SCAN with a tenth of exact exchange, with spin. DFT starts from a learned potential's guess (PET-MAD or PET-OMat) where that lies near the starting structure, and from the starting structure too where the guess goes far. A few collinear magnetic orders are tried wherever a moment survives, and the relaxation keeps the starting symmetry unless such an order lowers it. All this is at 0 K, for perfectly ordered crystals, without zero-point energy, spin–orbit coupling, a Hubbard U or long-range dispersion forces. Here r²SCAN relaxes each crystal first and searches its magnetic orders. r²SCANh then relaxes it again on a coarser k-mesh, and its energy is corrected to the usual mesh by the change that r²SCAN shows between the two. That leaves an error of about 2 meV per atom in an insulator, and up to 20 in a metal. Where both functionals give a crystal no moments and a gap of over 0.15 eV, and r²SCAN shows that the coarser mesh displaces its structure, that is corrected in the same way."}, "caution": "Some of these results are doubtful; see the notes after them.", "structure": {"cell": {"a": 9.827}, "sites": [["Ga", "4a", 0, 0, 0], ["V", "16e", 0.3892, 0.3892, 0.3892], ["S", "16e", 0.1345, 0.1345, 0.1345], ["S", "16e", 0.6246, 0.6246, 0.6246]], "relaxed_in": "r²SCANh", "starting_structure": "a measured one from the Crystallography Open Database", "before_relaxation": {"space_group": "F-43m", "cell": {"a": 9.661}, "sites": [["Ga", "4a", 0, 0, 0], ["V", "16e", 0.394, 0.394, 0.394], ["S", "16e", 0.1358, 0.1358, 0.1358], ["S", "16e", 0.6293, 0.6293, 0.6293]]}}, "values": {"volume_Å3_per_atom": 18.25, "density_g_per_cm3": 3.71, "band_gap_eV": 0.92, "least_direct_gap_eV": 1.11, "magnetic_order": "ferromagnetic", "net_spin_moment_μB_per_formula_unit": 7.0, "largest_atomic_spin_moment_μB": 1.63}, "measured": ["Measured at an unlisted temperature: a = 9.661 Å (Pocha et al., Chemistry of Materials 12, 2882, 2000; COD 4002263). The relaxed volume is 5.2% larger. In the measured cell, the relaxed fractional coordinates put every atom within 0.08 Å of its measured place."], "notes_on_the_results": {"notes": ["Relaxed GaV₄S₈: space group F-43m, 13 atoms in the primitive cell, 18.25 Å³ per atom, 3.71 g/cm³", "Neighbours: Ga has 4 S at 2.29 Å [GaS₄ tetrahedron]. V has 6 S (3 at 2.32 and 3 at 2.52 Å) and 3 V at 3.08 Å [VS₆ octahedron, angles 79 to 96°]. S1 has 1 Ga at 2.29 Å and 3 V at 2.52 Å. S2 has 3 V at 2.32 Å.", "Formation energy: −1.245 eV per atom, from α-Ga (space group Cmce), bcc V (space group Im-3m) and orthorhombic S₈ (space group Fddd).", "Magnetism: ferromagnetic, with a net moment of 7.00 μB per formula unit (μ₀M = 0.344 T). The moments within atomic spheres, whose radii are about 0.4 of each atom's shortest bond and so grow with it, are V 1.62 and 1.54; S1 −0.06; S2 −0.13 μB. r²SCAN's lowest order has no gap, so the orders were also searched in r²SCAN with a U, and its best with opposed spins was then relaxed in r²SCANh too. In r²SCANh that lies 8.5 meV per V above parallel spins. In r²SCAN itself, the best order with opposed spins lies 13.5 meV per V above parallel spins. The parallel state has little or no gap there.", "This order strains the crystal by up to 0.5% and shifts atoms by up to 0.08 Å, which is averaged out in the structure above. Before that averaging, 1/4 of V has 6 S at 2.31 to 2.53 Å, 1/4 has 6 S at 2.31 to 2.54 Å and half has 6 S at 2.30 to 2.53 Å.", "r²SCANh began from r²SCAN's result, and ran on a coarser k-mesh. r²SCAN makes this crystal a metal, unlike r²SCANh, so it can't correct the energy for that mesh, which may leave it off by a few meV per atom.", "r²SCAN had relaxed the crystal to 17.57 Å³ per atom.", "Band gap (r²SCANh): 0.92 eV, from the top of the valence bands in the majority spin to the bottom of the conduction bands in the other. The least direct gap within one spin is 1.11 eV. That is in the zone of the magnetic cell, which is twice as large as the crystal's primitive cell and folds its bands. On this structure r²SCAN has no gap."]}, "run_times": {"this_calculation": ["r²SCAN single point, 11 runs: from 7 s (13 atoms, 5×5×5 k-mesh, light settings) to 36 s (26 atoms, 32 k-points, spin-polarised) on 4 vCPUs (AMD EPYC), summing to 3.1 min.", "r²SCAN single point, 8 runs (26 atoms, spin-polarised): from 13 s (108 k-points, light settings) to 2.0 min (200 k-points) on 16 vCPUs, summing to 5.7 min.", "r²SCAN relaxation, 3 runs (spin-polarised): from 13 s (13 atoms, 6×6×6 k-mesh, 6 steps) to 70 s (26 atoms, 96 k-points, 11 steps) on 16 vCPUs (AMD EPYC), summing to 99 s.", "r²SCAN+U single point, 4 runs: from 4 s (13 atoms, 4×4×4 k-mesh, light settings) to 2.4 min (26 atoms, 32 k-points, spin-polarised, light settings) on 4 vCPUs (AMD EPYC), summing to 3.2 min.", "r²SCAN+U single point (26 atoms, 32 k-points, spin-polarised, light settings): 58 s on 16 vCPUs (Intel Xeon).", "r²SCAN+U search for the lowest filling of the orbitals, 2 runs (13 atoms, 16 k-points, spin-polarised, light settings): 6 to 62 s each on 4 vCPUs (AMD EPYC).", "r²SCAN+U single point, 10 runs (spin-polarised): from 6 s (13 atoms, 3×3×3 k-mesh, light settings) to 45 s (13 atoms, 4×4×4 k-mesh) on 4 vCPUs (AMD EPYC), summing to 4.3 min.", "r²SCAN+U single point (26 atoms, 108 k-points, spin-polarised): 97 s on 16 vCPUs (Intel Xeon).", "r²SCANh single point (13 atoms, 4×4×4 k-mesh, spin-polarised): 93 s on 16 vCPUs (Intel Xeon).", "r²SCANh single point, 4 runs (26 atoms, 32 k-points, spin-polarised): 54 s to 2.8 min each on 32 vCPUs, summing to 7.6 min.", "PBEsol+U single point, 5 runs (spin-polarised): from 4 s (13 atoms, 16 k-points) to 19 s (26 atoms, 8 k-points) on 4 vCPUs (AMD EPYC), summing to 58 s.", "PBEsol+U search for the lowest filling of the orbitals, 5 runs (spin-polarised, light settings): from 38 s (13 atoms, 16 k-points) to 5.2 min (26 atoms, 8 k-points) on 4 vCPUs (AMD EPYC), summing to 17 min.", "PBEsol+U single point, 13 runs (spin-polarised): from 6 s (13 atoms, 16 k-points) to 22 s (26 atoms, 8 k-points) on 4 vCPUs (AMD EPYC), summing to 2.8 min.", "r²SCANh single point (13 atoms, 4×4×4 k-mesh, spin-polarised): 4.1 min on 16 vCPUs (Intel Xeon).", "r²SCANh single point, 4 runs (26 atoms, 32 k-points, spin-polarised): 5.1 to 18 min each on 32 vCPUs, summing to 36 min.", "r²SCANh single point, with its SCF unconverged (26 atoms, 32 k-points, spin-polarised): 76 s on 32 vCPUs (AMD EPYC).", "r²SCANh relaxation (26 atoms, 32 k-points, spin-polarised, 12 steps): 98 min on 32 vCPUs (Intel Xeon).", "r²SCANh relaxation (13 atoms, 4×4×4 k-mesh, spin-polarised, 4 steps): 2.9 min on 16 vCPUs (Intel Xeon).", "r²SCANh relaxation, 2 runs (26 atoms, 32 k-points, spin-polarised): 1.9 min (4 steps) and 4.5 min (5 steps) on 32 vCPUs (AMD EPYC).", "r²SCAN single point with band energies, 2 runs (26 atoms, 200 k-points, spin-polarised): 1.7 min (bands at 28 k-points) and 2.6 min (bands at 116 k-points) on 16 vCPUs.", "r²SCANh single point with band energies (26 atoms, 32 k-points, bands at 4 k-points, spin-polarised): 3.9 min on 32 vCPUs (Intel Xeon).", "r²SCANh single point with band energies (26 atoms, 32 k-points, bands at 4 k-points, spin-polarised): 6.8 min on 32 vCPUs (AMD EPYC).", "Together these used 93 vCPU-hours."]}}